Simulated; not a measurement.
{"material": "amorphous Ta₀.₇In₀.₃O₂.₂ on GaN", "family": "amorphous insulators on GaN and silicon carbide", "design": {"channel": "GaN", "host": "Ta", "guest": "In", "share": 0.3, "nitrogen": 0}, "what": "one periodic stack of amorphous Ta₀.₇In₀.₃O₂.₂ and GaN(0001), with two interfaces", "formula": "Ga120In10Ta24H18N120O84", "method": "Quenched from the melt with the learned potential PET-MAD, and partly relaxed in r²SCAN with the channel's inner planes held. The barriers use this stack's line-up, HSE06 edges for the channel, and dielectric-dependent PBE0 edges for the vibrating glass. The channel is two mirrored halves, whose backs are capped with hydrogen and face each other across a gap.", "check_against_measurements": {"summary": "Barriers for holes were compared with 18 photoemission values from three groups, mostly of simple oxides on GaN. A change of insulator within one group's values was 0.63 eV off, against 1.03 eV for predicting no change, but among the metal oxides alone it was hardly better than predicting no change. Barriers for electrons failed the same check (1.6 eV off, no better than no change), and oxynitrides, the interface's own dipole and the other properties are unchecked.", "properties": {"barrier for holes": {"bar": "missed, with an error in a change of 0.63 eV, where 0.5 was allowed and predicting no change gives 1.03", "least_change_taken_as_resolved": "0.65 eV"}}, "failed": {"barrier for electrons": "an error in a change of 1.63 eV, against a bar of 0.50 and 1.60 for predicting no change"}}, "known_limit": "Against 12 measured cases on GaN and SiC, ten of this method's conduction edges were within about 0.8 eV, as often high as low. MgO's was about 3 eV too low, and that of an oxide of Al and Ti 1.5 eV too high. So a change in the barrier for electrons between insulators was no better than predicting none.", "caveats": ["By our own rule, a cell is partly crystallised if its cations' strongest Bragg peak is over half a perfect crystal's. Glassy ones have 0.15 to 0.4 of it, and some lie between.", "The hybrid's gaps of these glasses can miss those of real films by about 2 eV either way. Silica's is 9.9 eV against a measured 8.9 (Afanas'ev and Stesmans, 2000), and MgO's barriers on GaN are 2.3 eV for holes and 0.1 for electrons, against a measured 1.2 and 2.8 (Supardan and colleagues, 2019)."], "against_photoemission": "This very pair wasn't compared. In the check's Ta₂O₅ on GaN, the insulator's conduction edge over the channel's valence edge is 0.78 eV above one group's measured value, and the barrier for holes is 0.44 eV above one group's measured value. This design may miss by another amount.", "quench_ps": 13.8, "partly_crystallised": false, "strongest_bragg_peak_of_the_cations": 0.253, "barriers_ev": {"electrons": 0.83, "holes": 1.429}, "r2scan_gap_at_one_k_point_ev": 2.382, "largest_force_left_ev_angstrom": 0.022, "structure_from_learned_potential": {"lattice_angstrom": [[9.567, 5.524, 0.0], [-9.567, 5.524, 0.0], [0.0, 0.0, 46.652]], "sites_fractional": [["Ga", 0.9939, 0.5, 0.6036], ["Ga", 0.1597, 0.8313, 0.6015], ["Ga", 0.9971, 0.9987, 0.6021], ["Ga", 0.1639, 0.3335, 0.6005], ["Ga", 0.328, 0.6651, 0.6018], ["Ga", 0.3245, 0.1607, 0.6051], ["Ga", 0.4969, 0.5048, 0.6007], ["Ga", 0.665, 0.8364, 0.6006], ["Ga", 0.495, 0.9982, 0.6002], ["Ga", 0.6627, 0.3323, 0.6001], ["Ga", 0.8283, 0.6635, 0.5974], ["Ga", 0.8302, 0.1675, 0.6013], ["N", 0.1606, 0.6649, 0.5883], ["N", 0.3284, 0.9989, 0.5883], ["N", 0.1629, 0.1646, 0.5886], ["N", 0.3282, 0.5001, 0.5865], ["N", 0.496, 0.8308, 0.5878], ["N", 0.4914, 0.3307, 0.5897], ["N", 0.6627, 0.6693, 0.5862], ["N", 0.8337, 0.0026, 0.5875], ["N", 0.6623, 0.1645, 0.5869], ["N", 0.831, 0.4981, 0.5866], ["N", 0.9961, 0.8337, 0.5868], ["N", 0.9965, 0.3349, 0.5886], ["Ga", 0.1655, 0.6661, 0.5464], ["Ga", 0.3326, 0.0002, 0.5463], ["Ga", 0.1666, 0.1661, 0.5464], ["Ga", 0.3327, 0.5004, 0.5455], ["Ga", 0.4993, 0.8324, 0.5458], ["Ga", 0.4979, 0.3324, 0.5467], ["Ga", 0.6656, 0.6672, 0.545], ["Ga", 0.8341, 0.0006, 0.5458], ["Ga", 0.6664, 0.1662, 0.5455], ["Ga", 0.8338, 0.4993, 0.5453], ["Ga", 0.0003, 0.8341, 0.5454], ["Ga", 0.9996, 0.3341, 0.5463], ["N", 0.0, 0.5, 0.532], ["N", 0.1667, 0.8333, 0.532], ["N", 0.0, 0.0, 0.532], ["N", 0.1667, 0.3333, 0.532], ["N", 0.3333, 0.6667, 0.532], ["N", 0.3333, 0.1667, 0.532], ["N", 0.5, 0.5, 0.532], ["N", 0.6667, 0.8333, 0.532], ["N", 0.5, 0.0, 0.532], ["N", 0.6667, 0.3333, 0.532], ["N", 0.8333, 0.6667, 0.532], ["N", 0.8333, 0.1667, 0.532], ["Ga", 0.0, 0.5, 0.4901], ["Ga", 0.1667, 0.8333, 0.4901], ["Ga", 0.0, 0.0, 0.4901], ["Ga", 0.1667, 0.3333, 0.4901], ["Ga", 0.3333, 0.6667, 0.4901], ["Ga", 0.3333, 0.1667, 0.4901], ["Ga", 0.5, 0.5, 0.4901], ["Ga", 0.6667, 0.8333, 0.4901], ["Ga", 0.5, 0.0, 0.4901], ["Ga", 0.6667, 0.3333, 0.4901], ["Ga", 0.8333, 0.6667, 0.4901], ["Ga", 0.8333, 0.1667, 0.4901], ["N", 0.1667, 0.6667, 0.4764], ["N", 0.3333, 1.0, 0.4764], ["N", 0.1667, 0.1667, 0.4764], ["N", 0.3333, 0.5, 0.4764], ["N", 0.5, 0.8333, 0.4764], ["N", 0.5, 0.3333, 0.4764], ["N", 0.6667, 0.6667, 0.4764], ["N", 0.8333, 1.0, 0.4764], ["N", 0.6667, 0.1667, 0.4764], ["N", 0.8333, 0.5, 0.4764], ["N", 0.0, 0.8333, 0.4764], ["N", 1.0, 0.3333, 0.4764], ["Ga", 0.1667, 0.6667, 0.4344], ["Ga", 0.3333, 1.0, 0.4344], ["Ga", 0.1667, 0.1667, 0.4344], ["Ga", 0.3333, 0.5, 0.4344], ["Ga", 0.5, 0.8333, 0.4344], ["Ga", 0.5, 0.3333, 0.4344], ["Ga", 0.6667, 0.6667, 0.4344], ["Ga", 0.8333, 1.0, 0.4344], ["Ga", 0.6667, 0.1667, 0.4344], ["Ga", 0.8333, 0.5, 0.4344], ["Ga", 0.0, 0.8333, 0.4344], ["Ga", 1.0, 0.3333, 0.4344], ["N", 0.0, 0.5, 0.4207], ["N", 0.1667, 0.8333, 0.4207], ["N", 0.0, 0.0, 0.4207], ["N", 0.1667, 0.3333, 0.4207], ["N", 0.3333, 0.6667, 0.4207], ["N", 0.3333, 0.1667, 0.4207], ["N", 0.5, 0.5, 0.4207], ["N", 0.6667, 0.8333, 0.4207], ["N", 0.5, 0.0, 0.4207], ["N", 0.6667, 0.3333, 0.4207], ["N", 0.8333, 0.6667, 0.4207], ["N", 0.8333, 0.1667, 0.4207], ["Ga", 0.0, 0.5, 0.3787], ["Ga", 0.1667, 0.8333, 0.3787], ["Ga", 0.0, 0.0, 0.3787], ["Ga", 0.1667, 0.3333, 0.3787], ["Ga", 0.3333, 0.6667, 0.3787], ["Ga", 0.3333, 0.1667, 0.3787], ["Ga", 0.5, 0.5, 0.3787], ["Ga", 0.6667, 0.8333, 0.3787], ["Ga", 0.5, 0.0, 0.3787], ["Ga", 0.6667, 0.3333, 0.3787], ["Ga", 0.8333, 0.6667, 0.3787], ["Ga", 0.8333, 0.1667, 0.3787], ["N", 0.1667, 0.6667, 0.365], ["N", 0.3333, 1.0, 0.365], ["N", 0.1667, 0.1667, 0.365], ["N", 0.3333, 0.5, 0.365], ["N", 0.5, 0.8333, 0.365], ["N", 0.5, 0.3333, 0.365], ["N", 0.6667, 0.6667, 0.365], ["N", 0.8333, 1.0, 0.365], ["N", 0.6667, 0.1667, 0.365], ["N", 0.8333, 0.5, 0.365], ["N", 0.0, 0.8333, 0.365], ["N", 1.0, 0.3333, 0.365], ["H", 0.3333, 1.0, 0.3432], ["H", 0.1667, 0.1667, 0.3432], ["H", 0.3333, 0.5, 0.3432], ["H", 0.5, 0.8333, 0.3432], ["H", 0.6667, 0.6667, 0.3432], ["H", 0.6667, 0.1667, 0.3432], ["H", 0.8333, 0.5, 0.3432], ["H", 0.0, 0.8333, 0.3432], ["H", 1.0, 0.3333, 0.3432], ["Ga", 0.0055, 0.5087, 0.9995], ["Ga", 0.1745, 0.8414, 0.001], ["Ga", 0.998, 0.9984, 0.9968], ["Ga", 0.1717, 0.3411, 0.0012], ["Ga", 0.345, 0.6823, 0.9976], ["Ga", 0.339, 0.1726, 0.9985], ["Ga", 0.5032, 0.5058, 0.0], ["Ga", 0.6699, 0.8364, 0.9985], ["Ga", 0.5093, 0.0105, 0.003], ["Ga", 0.672, 0.3379, 0.0012], ["Ga", 0.8343, 0.6679, 0.0044], ["Ga", 0.845, 0.1729, 0.9985], ["N", 0.1747, 0.6735, 0.0132], ["N", 0.3392, 0.0086, 0.0142], ["N", 0.1668, 0.166, 0.0118], ["N", 0.3388, 0.5121, 0.0135], ["N", 0.5089, 0.8421, 0.0143], ["N", 0.5032, 0.3381, 0.0139], ["N", 0.6662, 0.6714, 0.0147], ["N", 0.8363, 0.002, 0.0128], ["N", 0.6807, 0.1754, 0.0145], ["N", 0.8381, 0.5024, 0.0148], ["N", 0.0049, 0.8386, 0.0137], ["N", 0.0052, 0.3422, 0.0134], ["Ga", 0.1684, 0.6672, 0.0551], ["Ga", 0.334, 0.0016, 0.0558], ["Ga", 0.1663, 0.1655, 0.0546], ["Ga", 0.3345, 0.5026, 0.0552], ["Ga", 0.5012, 0.8335, 0.0556], ["Ga", 0.5, 0.3338, 0.0554], ["Ga", 0.6653, 0.6674, 0.056], ["Ga", 0.8336, 0.0, 0.0547], ["Ga", 0.6696, 0.1681, 0.0559], ["Ga", 0.8341, 0.4995, 0.0562], ["Ga", 0.0014, 0.8355, 0.0556], ["Ga", 0.0002, 0.3344, 0.0553], ["N", 0.0, 0.5, 0.0694], ["N", 0.1667, 0.8333, 0.0694], ["N", 0.0, 0.0, 0.0694], ["N", 0.1667, 0.3333, 0.0694], ["N", 0.3333, 0.6667, 0.0694], ["N", 0.3333, 0.1667, 0.0694], ["N", 0.5, 0.5, 0.0694], ["N", 0.6667, 0.8333, 0.0694], ["N", 0.5, 0.0, 0.0694], ["N", 0.6667, 0.3333, 0.0694], ["N", 0.8333, 0.6667, 0.0694], ["N", 0.8333, 0.1667, 0.0694], ["Ga", 0.0, 0.5, 0.1113], ["Ga", 0.1667, 0.8333, 0.1113], ["Ga", 0.0, 0.0, 0.1113], ["Ga", 0.1667, 0.3333, 0.1113], ["Ga", 0.3333, 0.6667, 0.1113], ["Ga", 0.3333, 0.1667, 0.1113], ["Ga", 0.5, 0.5, 0.1113], ["Ga", 0.6667, 0.8333, 0.1113], ["Ga", 0.5, 0.0, 0.1113], ["Ga", 0.6667, 0.3333, 0.1113], ["Ga", 0.8333, 0.6667, 0.1113], ["Ga", 0.8333, 0.1667, 0.1113], ["N", 0.1667, 0.6667, 0.1251], ["N", 0.3333, 1.0, 0.1251], ["N", 0.1667, 0.1667, 0.1251], ["N", 0.3333, 0.5, 0.1251], ["N", 0.5, 0.8333, 0.1251], ["N", 0.5, 0.3333, 0.1251], ["N", 0.6667, 0.6667, 0.1251], ["N", 0.8333, 1.0, 0.1251], ["N", 0.6667, 0.1667, 0.1251], ["N", 0.8333, 0.5, 0.1251], ["N", 0.0, 0.8333, 0.1251], ["N", 1.0, 0.3333, 0.1251], ["Ga", 0.1667, 0.6667, 0.167], ["Ga", 0.3333, 1.0, 0.167], ["Ga", 0.1667, 0.1667, 0.167], ["Ga", 0.3333, 0.5, 0.167], ["Ga", 0.5, 0.8333, 0.167], ["Ga", 0.5, 0.3333, 0.167], ["Ga", 0.6667, 0.6667, 0.167], ["Ga", 0.8333, 1.0, 0.167], ["Ga", 0.6667, 0.1667, 0.167], ["Ga", 0.8333, 0.5, 0.167], ["Ga", 0.0, 0.8333, 0.167], ["Ga", 1.0, 0.3333, 0.167], ["N", 0.0, 0.5, 0.1807], ["N", 0.1667, 0.8333, 0.1807], ["N", 0.0, 0.0, 0.1807], ["N", 0.1667, 0.3333, 0.1807], ["N", 0.3333, 0.6667, 0.1807], ["N", 0.3333, 0.1667, 0.1807], ["N", 0.5, 0.5, 0.1807], ["N", 0.6667, 0.8333, 0.1807], ["N", 0.5, 0.0, 0.1807], ["N", 0.6667, 0.3333, 0.1807], ["N", 0.8333, 0.6667, 0.1807], ["N", 0.8333, 0.1667, 0.1807], ["Ga", 0.0, 0.5, 0.2227], ["Ga", 0.1667, 0.8333, 0.2227], ["Ga", 0.0, 0.0, 0.2227], ["Ga", 0.1667, 0.3333, 0.2227], ["Ga", 0.3333, 0.6667, 0.2227], ["Ga", 0.3333, 0.1667, 0.2227], ["Ga", 0.5, 0.5, 0.2227], ["Ga", 0.6667, 0.8333, 0.2227], ["Ga", 0.5, 0.0, 0.2227], ["Ga", 0.6667, 0.3333, 0.2227], ["Ga", 0.8333, 0.6667, 0.2227], ["Ga", 0.8333, 0.1667, 0.2227], ["N", 0.1667, 0.6667, 0.2364], ["N", 0.3333, 1.0, 0.2364], ["N", 0.1667, 0.1667, 0.2364], ["N", 0.3333, 0.5, 0.2364], ["N", 0.5, 0.8333, 0.2364], ["N", 0.5, 0.3333, 0.2364], ["N", 0.6667, 0.6667, 0.2364], ["N", 0.8333, 1.0, 0.2364], ["N", 0.6667, 0.1667, 0.2364], ["N", 0.8333, 0.5, 0.2364], ["N", 0.0, 0.8333, 0.2364], ["N", 1.0, 0.3333, 0.2364], ["H", 0.3333, 1.0, 0.2583], ["H", 0.1667, 0.1667, 0.2583], ["H", 0.3333, 0.5, 0.2583], ["H", 0.5, 0.8333, 0.2583], ["H", 0.6667, 0.6667, 0.2583], ["H", 0.6667, 0.1667, 0.2583], ["H", 0.8333, 0.5, 0.2583], ["H", 0.0, 0.8333, 0.2583], ["H", 1.0, 0.3333, 0.2583], ["O", 0.1472, 0.081, 0.7036], ["Ta", 0.8086, 0.3714, 0.6687], ["O", 0.1889, 0.691, 0.9076], ["O", 0.4846, 0.0317, 0.9151], ["O", 0.2327, 0.5498, 0.6903], ["O", 0.0291, 0.856, 0.7411], ["O", 0.7281, 0.9689, 0.8554], ["O", 0.2383, 0.887, 0.6901], ["O", 0.702, 0.8773, 0.6406], ["O", 0.688, 0.3411, 0.6382], ["O", 0.5472, 0.7998, 0.7491], ["O", 0.4796, 0.3307, 0.9143], ["O", 0.7144, 0.683, 0.74], ["Ta", 0.5261, 0.197, 0.9369], ["O", 0.5833, 0.0997, 0.8493], ["Ta", 0.4667, 0.5195, 0.8289], ["O", 0.4359, 0.5104, 0.7494], ["O", 0.9496, 0.3576, 0.6942], ["Ta", 0.9346, 0.5255, 0.7816], ["O", 0.2549, 0.6189, 0.7464], ["O", 0.9796, 0.209, 0.8275], ["O", 0.3276, 0.5145, 0.8032], ["O", 0.9596, 0.7503, 0.9207], ["O", 0.9502, 0.2058, 0.8931], ["Ta", 0.8122, 0.7991, 0.6581], ["Ta", 0.9903, 0.3843, 0.8355], ["Ta", 0.6817, 0.8298, 0.7219], ["O", 0.2797, 0.9801, 0.8006], ["O", 0.9793, 0.5016, 0.644], ["O", 0.9632, 0.0248, 0.7806], ["O", 0.1263, 0.3039, 0.731], ["Ta", 0.9352, 0.0982, 0.9283], ["In", 0.3215, 0.3134, 0.7272], ["O", 0.1339, 0.8203, 0.6406], ["In", 0.7292, 0.1409, 0.8822], ["O", 0.5026, 0.9851, 0.6397], ["O", 0.1431, 0.1897, 0.9188], ["Ta", 0.0437, 0.0268, 0.7423], ["O", 0.1411, 0.4694, 0.8619], ["Ta", 0.3257, 0.4884, 0.6606], ["O", 0.4841, 0.4942, 0.9608], ["Ta", 0.2082, 0.7954, 0.8145], ["O", 0.7839, 0.5196, 0.7589], ["In", 0.5328, 0.9072, 0.831], ["O", 0.581, 0.3638, 0.858], ["O", 0.378, 0.7864, 0.7952], ["O", 0.3925, 0.7569, 0.9601], ["Ta", 0.8642, 0.6905, 0.8428], ["O", 0.7264, 0.0481, 0.9221], ["Ta", 0.5975, 0.5149, 0.7674], ["O", 0.5816, 0.6519, 0.7912], ["Ta", 0.6597, 0.4474, 0.8913], ["O", 0.828, 0.5801, 0.8117], ["O", 0.8451, 0.5799, 0.8757], ["Ta", 0.3951, 0.118, 0.7707], ["O", 0.3728, 0.3999, 0.6883], ["O", 0.6826, 0.7245, 0.6886], ["O", 0.3041, 0.65, 0.6411], ["O", 0.6617, 0.6288, 0.8507], ["In", 0.1573, 0.677, 0.6666], ["O", 0.5307, 0.0432, 0.9643], ["O", 0.8396, 0.339, 0.858], ["O", 0.9556, 0.8173, 0.6849], ["Ta", 0.0919, 0.4466, 0.7203], ["Ta", 0.5361, 0.9019, 0.9374], ["O", 0.674, 0.6298, 0.9097], ["In", 0.6608, 0.7855, 0.8787], ["O", 0.7783, 0.4896, 0.6904], ["O", 0.5006, 0.7942, 0.9028], ["O", 0.187, 0.3444, 0.6398], ["O", 0.8468, 0.3532, 0.8035], ["Ta", 0.1529, 0.9746, 0.6697], ["O", 0.5407, 0.418, 0.8045], ["O", 0.3785, 0.9877, 0.7449], ["Ta", 0.6557, 0.0344, 0.6623], ["O", 0.2784, 0.1094, 0.6438], ["Ta", 0.3379, 0.3679, 0.9378], ["O", 0.9871, 0.9658, 0.6425], ["O", 0.5571, 0.1705, 0.7899], ["O", 0.6623, 0.3185, 0.9622], ["O", 0.2038, 0.354, 0.9632], ["O", 0.3379, 0.3817, 0.8522], ["In", 0.873, 0.6545, 0.7184], ["O", 0.6682, 0.8356, 0.9571], ["O", 0.9828, 0.4391, 0.7537], ["O", 0.2285, 0.1423, 0.7589], ["In", 0.3123, 0.6595, 0.8796], ["O", 0.8615, 0.983, 0.7264], ["In", 0.6483, 0.2813, 0.8261], ["O", 0.6978, 0.9701, 0.8001], ["O", 0.0577, 0.6315, 0.7108], ["O", 0.6178, 0.9156, 0.6946], ["O", 0.7946, 0.6569, 0.6363], ["O", 0.3216, 0.4769, 0.9083], ["Ta", 0.3993, 0.6528, 0.7723], ["O", 0.9125, 0.1804, 0.9613], ["O", 0.4904, 0.3132, 0.7512], ["O", 0.6899, 0.307, 0.9071], ["Ta", 0.0863, 0.7029, 0.9368], ["O", 0.802, 0.6591, 0.9664], ["O", 0.0124, 0.5462, 0.9604], ["Ta", 0.8655, 0.0144, 0.815], ["O", 0.8469, 0.9146, 0.9067], ["O", 0.9547, 0.9597, 0.9568], ["In", 0.2073, 0.8004, 0.7344], ["O", 0.366, 0.1922, 0.9581], ["O", 0.4866, 0.5505, 0.6381], ["In", 0.1687, 0.3108, 0.8818], ["O", 0.316, 0.8085, 0.8472], ["O", 0.4722, 0.6867, 0.849], ["O", 0.6748, 0.185, 0.6837], ["O", 0.0641, 0.7838, 0.8382], ["O", 0.8807, 0.8698, 0.8334], ["O", 0.185, 0.8503, 0.9615], ["Ta", 0.8084, 0.77, 0.9366], ["O", 0.0964, 0.7164, 0.7764], ["O", 0.8168, 0.1643, 0.641], ["O", 0.0778, 0.5638, 0.8152]]}, "structure_after_r2scan": {"lattice_angstrom": [[9.567, 5.524, 0.0], [-9.567, 5.524, 0.0], [0.0, 0.0, 46.652]], "sites_fractional": [["Ga", 0.994, 0.4977, 0.6037], ["Ga", 0.16, 0.829, 0.6015], ["Ga", 0.9968, 0.9963, 0.6023], ["Ga", 0.1644, 0.3314, 0.6005], ["Ga", 0.3282, 0.6628, 0.6019], ["Ga", 0.3243, 0.158, 0.6051], ["Ga", 0.4973, 0.5028, 0.6006], ["Ga", 0.665, 0.8342, 0.6006], ["Ga", 0.4956, 0.9965, 0.6003], ["Ga", 0.6629, 0.3306, 0.6003], ["Ga", 0.8287, 0.6618, 0.5973], ["Ga", 0.8303, 0.1656, 0.6014], ["N", 0.1608, 0.6628, 0.5884], ["N", 0.3289, 0.9969, 0.5885], ["N", 0.1628, 0.1622, 0.5887], ["N", 0.3285, 0.4983, 0.5865], ["N", 0.4962, 0.8291, 0.5878], ["N", 0.4915, 0.3286, 0.5898], ["N", 0.6632, 0.6678, 0.5862], ["N", 0.8339, 0.0009, 0.5877], ["N", 0.6627, 0.1628, 0.587], ["N", 0.8311, 0.4963, 0.5867], ["N", 0.9965, 0.832, 0.5869], ["N", 0.9968, 0.333, 0.5887], ["Ga", 0.1656, 0.6658, 0.5464], ["Ga", 0.3327, 0.0001, 0.5463], ["Ga", 0.1665, 0.1658, 0.5464], ["Ga", 0.3327, 0.5002, 0.5455], ["Ga", 0.4993, 0.8323, 0.5459], ["Ga", 0.4979, 0.3321, 0.5467], ["Ga", 0.6657, 0.667, 0.545], ["Ga", 0.8342, 0.0005, 0.5459], ["Ga", 0.6664, 0.166, 0.5456], ["Ga", 0.8339, 0.4992, 0.5453], ["Ga", 0.0003, 0.8341, 0.5455], ["Ga", 0.9996, 0.3339, 0.5464], ["N", 0.0, 0.5, 0.532], ["N", 0.1667, 0.8333, 0.532], ["N", 0.0, 0.0, 0.532], ["N", 0.1667, 0.3333, 0.532], ["N", 0.3333, 0.6667, 0.532], ["N", 0.3333, 0.1667, 0.532], ["N", 0.5, 0.5, 0.532], ["N", 0.6667, 0.8333, 0.532], ["N", 0.5, 0.0, 0.532], ["N", 0.6667, 0.3333, 0.532], ["N", 0.8333, 0.6667, 0.532], ["N", 0.8333, 0.1667, 0.532], ["Ga", 0.0, 0.5, 0.4901], ["Ga", 0.1667, 0.8333, 0.4901], ["Ga", 0.0, 0.0, 0.4901], ["Ga", 0.1667, 0.3333, 0.4901], ["Ga", 0.3333, 0.6667, 0.4901], ["Ga", 0.3333, 0.1667, 0.4901], ["Ga", 0.5, 0.5, 0.4901], ["Ga", 0.6667, 0.8333, 0.4901], ["Ga", 0.5, 0.0, 0.4901], ["Ga", 0.6667, 0.3333, 0.4901], ["Ga", 0.8333, 0.6667, 0.4901], ["Ga", 0.8333, 0.1667, 0.4901], ["N", 0.1667, 0.6667, 0.4764], ["N", 0.3333, 1.0, 0.4764], ["N", 0.1667, 0.1667, 0.4764], ["N", 0.3333, 0.5, 0.4764], ["N", 0.5, 0.8333, 0.4764], ["N", 0.5, 0.3333, 0.4764], ["N", 0.6667, 0.6667, 0.4764], ["N", 0.8333, 1.0, 0.4764], ["N", 0.6667, 0.1667, 0.4764], ["N", 0.8333, 0.5, 0.4764], ["N", 0.0, 0.8333, 0.4764], ["N", 1.0, 0.3333, 0.4764], ["Ga", 0.1667, 0.6667, 0.4344], ["Ga", 0.3333, 1.0, 0.4344], ["Ga", 0.1667, 0.1667, 0.4344], ["Ga", 0.3333, 0.5, 0.4344], ["Ga", 0.5, 0.8333, 0.4344], ["Ga", 0.5, 0.3333, 0.4344], ["Ga", 0.6667, 0.6667, 0.4344], ["Ga", 0.8333, 1.0, 0.4344], ["Ga", 0.6667, 0.1667, 0.4344], ["Ga", 0.8333, 0.5, 0.4344], ["Ga", 0.0, 0.8333, 0.4344], ["Ga", 1.0, 0.3333, 0.4344], ["N", 0.0, 0.5, 0.4207], ["N", 0.1667, 0.8333, 0.4207], ["N", 0.0, 0.0, 0.4207], ["N", 0.1667, 0.3333, 0.4207], ["N", 0.3333, 0.6667, 0.4207], ["N", 0.3333, 0.1667, 0.4207], ["N", 0.5, 0.5, 0.4207], ["N", 0.6667, 0.8333, 0.4207], ["N", 0.5, 0.0, 0.4207], ["N", 0.6667, 0.3333, 0.4207], ["N", 0.8333, 0.6667, 0.4207], ["N", 0.8333, 0.1667, 0.4207], ["Ga", 0.0, 0.5, 0.3787], ["Ga", 0.1667, 0.8333, 0.3787], ["Ga", 0.0, 0.0, 0.3787], ["Ga", 0.1667, 0.3333, 0.3787], ["Ga", 0.3333, 0.6667, 0.3787], ["Ga", 0.3333, 0.1667, 0.3787], ["Ga", 0.5, 0.5, 0.3787], ["Ga", 0.6667, 0.8333, 0.3787], ["Ga", 0.5, 0.0, 0.3787], ["Ga", 0.6667, 0.3333, 0.3787], ["Ga", 0.8333, 0.6667, 0.3787], ["Ga", 0.8333, 0.1667, 0.3787], ["N", 0.1667, 0.6667, 0.365], ["N", 0.3333, 1.0, 0.365], ["N", 0.1667, 0.1667, 0.365], ["N", 0.3333, 0.5, 0.365], ["N", 0.5, 0.8333, 0.365], ["N", 0.5, 0.3333, 0.365], ["N", 0.6667, 0.6667, 0.365], ["N", 0.8333, 1.0, 0.365], ["N", 0.6667, 0.1667, 0.365], ["N", 0.8333, 0.5, 0.365], ["N", 0.0, 0.8333, 0.365], ["N", 1.0, 0.3333, 0.365], ["H", 0.3333, 1.0, 0.3432], ["H", 0.1667, 0.1667, 0.3432], ["H", 0.3333, 0.5, 0.3432], ["H", 0.5, 0.8333, 0.3432], ["H", 0.6667, 0.6667, 0.3432], ["H", 0.6667, 0.1667, 0.3432], ["H", 0.8333, 0.5, 0.3432], ["H", 0.0, 0.8333, 0.3432], ["H", 1.0, 0.3333, 0.3432], ["Ga", 0.0051, 0.5056, 0.9998], ["Ga", 0.1735, 0.8381, 0.001], ["Ga", 0.9964, 0.9946, 0.9971], ["Ga", 0.1707, 0.3373, 0.0011], ["Ga", 0.3432, 0.6782, 0.9979], ["Ga", 0.338, 0.1695, 0.9987], ["Ga", 0.5019, 0.5024, 1.0], ["Ga", 0.6686, 0.8333, 0.9987], ["Ga", 0.5078, 0.0069, 0.0029], ["Ga", 0.671, 0.3343, 0.0012], ["Ga", 0.8323, 0.6641, 0.0044], ["Ga", 0.8438, 0.169, 0.9985], ["N", 0.174, 0.6709, 0.0134], ["N", 0.3384, 0.0057, 0.0141], ["N", 0.1661, 0.1626, 0.0119], ["N", 0.3375, 0.5085, 0.0134], ["N", 0.5075, 0.8389, 0.0142], ["N", 0.5026, 0.3354, 0.0138], ["N", 0.6649, 0.6684, 0.0147], ["N", 0.8353, 0.9987, 0.013], ["N", 0.6791, 0.1715, 0.0144], ["N", 0.8372, 0.4991, 0.0147], ["N", 0.0034, 0.8347, 0.0135], ["N", 0.0045, 0.3387, 0.0133], ["Ga", 0.1682, 0.6669, 0.0552], ["Ga", 0.3339, 0.0013, 0.0558], ["Ga", 0.1662, 0.1651, 0.0546], ["Ga", 0.3342, 0.5021, 0.0552], ["Ga", 0.501, 0.8332, 0.0556], ["Ga", 0.4999, 0.3336, 0.0555], ["Ga", 0.665, 0.6671, 0.056], ["Ga", 0.8333, 0.9996, 0.0549], ["Ga", 0.6694, 0.1676, 0.0558], ["Ga", 0.8339, 0.499, 0.0562], ["Ga", 0.0011, 0.8349, 0.0556], ["Ga", 0.0001, 0.3339, 0.0553], ["N", 0.0, 0.5, 0.0694], ["N", 0.1667, 0.8333, 0.0694], ["N", 0.0, 0.0, 0.0694], ["N", 0.1667, 0.3333, 0.0694], ["N", 0.3333, 0.6667, 0.0694], ["N", 0.3333, 0.1667, 0.0694], ["N", 0.5, 0.5, 0.0694], ["N", 0.6667, 0.8333, 0.0694], ["N", 0.5, 0.0, 0.0694], ["N", 0.6667, 0.3333, 0.0694], ["N", 0.8333, 0.6667, 0.0694], ["N", 0.8333, 0.1667, 0.0694], ["Ga", 0.0, 0.5, 0.1113], ["Ga", 0.1667, 0.8333, 0.1113], ["Ga", 0.0, 0.0, 0.1113], ["Ga", 0.1667, 0.3333, 0.1113], ["Ga", 0.3333, 0.6667, 0.1113], ["Ga", 0.3333, 0.1667, 0.1113], ["Ga", 0.5, 0.5, 0.1113], ["Ga", 0.6667, 0.8333, 0.1113], ["Ga", 0.5, 0.0, 0.1113], ["Ga", 0.6667, 0.3333, 0.1113], ["Ga", 0.8333, 0.6667, 0.1113], ["Ga", 0.8333, 0.1667, 0.1113], ["N", 0.1667, 0.6667, 0.1251], ["N", 0.3333, 1.0, 0.1251], ["N", 0.1667, 0.1667, 0.1251], ["N", 0.3333, 0.5, 0.1251], ["N", 0.5, 0.8333, 0.1251], ["N", 0.5, 0.3333, 0.1251], ["N", 0.6667, 0.6667, 0.1251], ["N", 0.8333, 1.0, 0.1251], ["N", 0.6667, 0.1667, 0.1251], ["N", 0.8333, 0.5, 0.1251], ["N", 0.0, 0.8333, 0.1251], ["N", 1.0, 0.3333, 0.1251], ["Ga", 0.1667, 0.6667, 0.167], ["Ga", 0.3333, 1.0, 0.167], ["Ga", 0.1667, 0.1667, 0.167], ["Ga", 0.3333, 0.5, 0.167], ["Ga", 0.5, 0.8333, 0.167], ["Ga", 0.5, 0.3333, 0.167], ["Ga", 0.6667, 0.6667, 0.167], ["Ga", 0.8333, 1.0, 0.167], ["Ga", 0.6667, 0.1667, 0.167], ["Ga", 0.8333, 0.5, 0.167], ["Ga", 0.0, 0.8333, 0.167], ["Ga", 1.0, 0.3333, 0.167], ["N", 0.0, 0.5, 0.1807], ["N", 0.1667, 0.8333, 0.1807], ["N", 0.0, 0.0, 0.1807], ["N", 0.1667, 0.3333, 0.1807], ["N", 0.3333, 0.6667, 0.1807], ["N", 0.3333, 0.1667, 0.1807], ["N", 0.5, 0.5, 0.1807], ["N", 0.6667, 0.8333, 0.1807], ["N", 0.5, 0.0, 0.1807], ["N", 0.6667, 0.3333, 0.1807], ["N", 0.8333, 0.6667, 0.1807], ["N", 0.8333, 0.1667, 0.1807], ["Ga", 0.0, 0.5, 0.2227], ["Ga", 0.1667, 0.8333, 0.2227], ["Ga", 0.0, 0.0, 0.2227], ["Ga", 0.1667, 0.3333, 0.2227], ["Ga", 0.3333, 0.6667, 0.2227], ["Ga", 0.3333, 0.1667, 0.2227], ["Ga", 0.5, 0.5, 0.2227], ["Ga", 0.6667, 0.8333, 0.2227], ["Ga", 0.5, 0.0, 0.2227], ["Ga", 0.6667, 0.3333, 0.2227], ["Ga", 0.8333, 0.6667, 0.2227], ["Ga", 0.8333, 0.1667, 0.2227], ["N", 0.1667, 0.6667, 0.2364], ["N", 0.3333, 1.0, 0.2364], ["N", 0.1667, 0.1667, 0.2364], ["N", 0.3333, 0.5, 0.2364], ["N", 0.5, 0.8333, 0.2364], ["N", 0.5, 0.3333, 0.2364], ["N", 0.6667, 0.6667, 0.2364], ["N", 0.8333, 1.0, 0.2364], ["N", 0.6667, 0.1667, 0.2364], ["N", 0.8333, 0.5, 0.2364], ["N", 0.0, 0.8333, 0.2364], ["N", 1.0, 0.3333, 0.2364], ["H", 0.3333, 1.0, 0.2583], ["H", 0.1667, 0.1667, 0.2583], ["H", 0.3333, 0.5, 0.2583], ["H", 0.5, 0.8333, 0.2583], ["H", 0.6667, 0.6667, 0.2583], ["H", 0.6667, 0.1667, 0.2583], ["H", 0.8333, 0.5, 0.2583], ["H", 0.0, 0.8333, 0.2583], ["H", 1.0, 0.3333, 0.2583], ["O", 0.1503, 0.0721, 0.7038], ["Ta", 0.8076, 0.3624, 0.6687], ["O", 0.1919, 0.6841, 0.9076], ["O", 0.486, 0.0233, 0.9145], ["O", 0.2321, 0.5398, 0.6903], ["O", 0.0308, 0.8456, 0.7417], ["O", 0.7229, 0.9551, 0.855], ["O", 0.2355, 0.8761, 0.6902], ["O", 0.7024, 0.8722, 0.6406], ["O", 0.6867, 0.3349, 0.6384], ["O", 0.5445, 0.7843, 0.7485], ["O", 0.4796, 0.3221, 0.9144], ["O", 0.7134, 0.6702, 0.7398], ["Ta", 0.5243, 0.1868, 0.937], ["O", 0.5789, 0.0884, 0.8487], ["Ta", 0.4617, 0.5031, 0.8287], ["O", 0.4343, 0.4946, 0.749], ["O", 0.9484, 0.3455, 0.6939], ["Ta", 0.9344, 0.5108, 0.7815], ["O", 0.2529, 0.6029, 0.7461], ["O", 0.9792, 0.1956, 0.8284], ["O", 0.3238, 0.4963, 0.8026], ["O", 0.9578, 0.7383, 0.9216], ["O", 0.9463, 0.1932, 0.8932], ["Ta", 0.8106, 0.7915, 0.6581], ["Ta", 0.987, 0.3706, 0.836], ["Ta", 0.6818, 0.8178, 0.7218], ["O", 0.2787, 0.9636, 0.8], ["O", 0.9785, 0.4942, 0.6441], ["O", 0.9665, 0.0169, 0.7805], ["O", 0.1276, 0.2918, 0.7307], ["Ta", 0.9312, 0.087, 0.9284], ["In", 0.3227, 0.2987, 0.7263], ["O", 0.1334, 0.8128, 0.6406], ["In", 0.7231, 0.127, 0.882], ["O", 0.5035, 0.9803, 0.6398], ["O", 0.1386, 0.1761, 0.9188], ["Ta", 0.0453, 0.0166, 0.7424], ["O", 0.1369, 0.455, 0.8625], ["Ta", 0.3267, 0.4811, 0.6605], ["O", 0.4792, 0.4858, 0.9607], ["Ta", 0.2059, 0.7794, 0.8148], ["O", 0.7855, 0.5084, 0.759], ["In", 0.5323, 0.8979, 0.8299], ["O", 0.58, 0.3542, 0.8582], ["O", 0.3778, 0.7705, 0.795], ["O", 0.3875, 0.7459, 0.9599], ["Ta", 0.8631, 0.6784, 0.8427], ["O", 0.7236, 0.036, 0.9218], ["Ta", 0.5965, 0.499, 0.767], ["O", 0.5776, 0.6354, 0.7908], ["Ta", 0.6596, 0.4368, 0.8916], ["O", 0.8277, 0.5645, 0.8122], ["O", 0.8448, 0.5704, 0.8759], ["Ta", 0.3949, 0.1021, 0.7705], ["O", 0.3717, 0.3892, 0.6876], ["O", 0.6795, 0.7123, 0.6883], ["O", 0.3044, 0.6431, 0.6412], ["O", 0.6625, 0.6193, 0.8494], ["In", 0.1568, 0.6682, 0.6668], ["O", 0.5264, 0.0322, 0.964], ["O", 0.8351, 0.3258, 0.8581], ["O", 0.9544, 0.8094, 0.6849], ["Ta", 0.0909, 0.433, 0.7202], ["Ta", 0.5329, 0.8898, 0.9372], ["O", 0.6727, 0.6196, 0.9095], ["In", 0.6588, 0.7724, 0.8783], ["O", 0.777, 0.4789, 0.6908], ["O", 0.4994, 0.7816, 0.9028], ["O", 0.1872, 0.3382, 0.6398], ["O", 0.8471, 0.3388, 0.8035], ["Ta", 0.1524, 0.966, 0.6694], ["O", 0.5388, 0.4022, 0.8042], ["O", 0.3805, 0.9744, 0.7443], ["Ta", 0.6563, 0.0287, 0.6624], ["O", 0.2771, 0.1021, 0.6437], ["Ta", 0.335, 0.3566, 0.9379], ["O", 0.9865, 0.9596, 0.6427], ["O", 0.5566, 0.1551, 0.7898], ["O", 0.6586, 0.3084, 0.9624], ["O", 0.1995, 0.3421, 0.9629], ["O", 0.3317, 0.3622, 0.8513], ["In", 0.8742, 0.6454, 0.7184], ["O", 0.6642, 0.8279, 0.9575], ["O", 0.9816, 0.4235, 0.7536], ["O", 0.2315, 0.1305, 0.759], ["In", 0.3103, 0.6431, 0.88], ["O", 0.8632, 0.9687, 0.7264], ["In", 0.6461, 0.2719, 0.8257], ["O", 0.6994, 0.9585, 0.7995], ["O", 0.0565, 0.6197, 0.7109], ["O", 0.6247, 0.9106, 0.6946], ["O", 0.7952, 0.6508, 0.6363], ["O", 0.3172, 0.4615, 0.9075], ["Ta", 0.3981, 0.6372, 0.7719], ["O", 0.9074, 0.1694, 0.9613], ["O", 0.4934, 0.3005, 0.7507], ["O", 0.6885, 0.2961, 0.9075], ["Ta", 0.0903, 0.6963, 0.937], ["O", 0.7928, 0.645, 0.9665], ["O", 0.0142, 0.5405, 0.9606], ["Ta", 0.8669, 0.0035, 0.8148], ["O", 0.8444, 0.9029, 0.9068], ["O", 0.95, 0.9484, 0.9572], ["In", 0.2059, 0.7879, 0.7346], ["O", 0.3632, 0.1848, 0.9581], ["O", 0.4882, 0.5449, 0.6381], ["In", 0.1641, 0.2933, 0.8811], ["O", 0.3171, 0.7953, 0.8469], ["O", 0.4672, 0.6665, 0.8492], ["O", 0.6722, 0.1771, 0.6841], ["O", 0.064, 0.7722, 0.8381], ["O", 0.884, 0.8611, 0.8333], ["O", 0.186, 0.845, 0.9615], ["Ta", 0.8074, 0.7592, 0.9367], ["O", 0.0979, 0.7007, 0.7761], ["O", 0.817, 0.1612, 0.6413], ["O", 0.0757, 0.5508, 0.8156]]}, "definitions": "The barrier for holes is the channel's valence edge less the insulator's, and that for electrons is the insulator's conduction edge less the channel's. By our own rule, the glass's valence edge passes over one filled level for every 20 anions, which in oxides usually puts it 0.2 to 0.7 eV under the highest, and with nitrogen can put it further. Its conduction edge passes over up to as many empty levels that are spread over fewer than ten atoms.", "run_times": ["r²SCAN and HSE06 on the channel's crystal (4 atoms): 11 s on 16 vCPUs (Intel Xeon).", "melt, quench and vibrations of the glass with PET-MAD, 6 runs (96 atoms): 2,368 to 2,606 s each on 4 vCPUs (AMD EPYC).", "r²SCAN relaxation of the glass in the DFT code, 6 runs (96 atoms): 243 to 528 s each on 16 vCPUs (AMD EPYC).", "levels of the glass in the DFT code, once with HSE06 and twice with dielectric-dependent PBE0, 6 runs (96 atoms): 219 to 619 s each on 16 vCPUs (AMD EPYC, Intel Xeon).", "melt and quench of the insulator on the channel with PET-MAD, 10 runs (286 atoms): 1,297 to 4,021 s each on 16 vCPUs (AMD EPYC).", "r²SCAN relaxation of the stack in the DFT code, 10 runs (376 atoms): 356 to 1,114 s each on 16 vCPUs (AMD EPYC, Intel Xeon)."]}